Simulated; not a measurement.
{"material": "Lu on InP(001)", "family": "semiconductors under one contact", "design": {"semiconductor": "InP", "face": "(001)", "contact": "Lu"}, "name": "Lu on InP(001)", "semiconductor": "InP", "semiconductor_face": "(001)", "contact": "Lu", "contact_structure": "hcp", "contact_space_group": "P6_3/mmc", "spin": "none, so any magnetic order is left out", "terminating_element": null, "segregated_element": null, "method": "Periodic cells of alternating semiconductor and contact, each with two interfaces and its own orientation of the contact, which takes the strain. The learned potential PET-MAD chose each cell's endings and arrangement. Our DFT code then relaxed all but the semiconductor's middle in r²SCAN (PAW, 480 eV). A barrier joins r²SCAN's Fermi level to the bulk's HSE06 band edges through the electrostatic potential in that middle, with spin–orbit coupling in the valence edge. It and the interface energy are means of the cell's two interfaces. The interface energy is against the bulk semiconductor and the strained contact, whose strain energy is the learned potential's, at the chemical potentials given, which are in the middle of any range that is left free, and against the pure element for any added atoms. That with no reservoir has each cell at the potentials that favour it least, of those that the two crystals allow. A relaxation has settled once its forces are under 0.12 eV/Å and the next step promises under 0.03 eV, or once they are under 0.35 eV/Å and two steps have gained under 0.03 eV.", "check_against_measurements": {"summary": "The calculated electron barriers were compared with 84 published values, for cleanly laid metals and a few silicides on 16 semiconductors, and their difference between two semiconductors under one contact was 0.42 eV off (root mean square), or 0.38 eV without two partly finished cases. Diamond, SiC, GaN and ZnO were then set aside, as their barriers had been 0.6 to 1.2 eV off in separate checks of changing the contact, and on the other eleven it was 0.30 eV off, against 0.58 eV for predicting none, with barriers that were 0.16 eV too low on average, and nearly 0.4 eV on ZnS, ZnTe and CdTe. The difference between two contacts on one III–V crystal was worse than predicting none, and so was that between two nitrides or other such compounds on Si or Ge. On Ge, counting a later comparison, six of the seven contacts that were calculated under 0.35 eV measure 0.49 to 0.60. The ordered alloys, InAs, GaSb, AlSb, AlP, BP, BAs, BeTe, CdSe, the polar faces of CdS, compound contacts on any of these but Si and Ge, hole barriers, interface energies and the effect of changing the face are unchecked.", "properties": {"electron barrier": {"bar": "missed, with an error in a change of 0.42 eV, against a bar of 0.40 and 1.50 for predicting no change, once two partly finished cases are counted", "least_change_taken_as_resolved": "0.45 eV"}}, "failed": {"a barrier's change between two contacts on one III–V crystal": "an error in a change of 0.22 eV, against a bar of 0.40 and 0.17 for predicting no change", "a barrier's change between two nitrides or other such compounds on Si or Ge": "an error in a change of 0.36 eV, against a bar of 0.40 and 0.26 for predicting no change"}}, "known_limit": "Where our DFT code holds a lanthanide's 4f shell in the core, it uses pslibrary's PAW files with an added f projector. That projector was set by agreement with VASP, so a repeat in VASP isn't wholly independent.", "notes": ["the 4f electrons of Lu are held in the core, as for a trivalent atom", "every interface is clean and at 0 K; the search lets the outer 3 to 4 Å of each crystal mix, which for a reactive metal can take up most or all of the contact, as that may be only 11 Å thick", "the search is short and can miss the lowest arrangement, and the barriers have no image lowering or band bending", "the k-mesh is shifted to leave out the zone's centre, so states at a band's very edge aren't sampled; a negative barrier means that the Fermi level lies in the band, and its size is rough", "VASP supplied the band edges' small steps from the k-mesh to the true extrema, and the spin–orbit shift"], "caution": "Some of these results are doubtful; see the notes after them.", "electron_barrier_eV": 0.19, "hole_barrier_eV": 1.15, "hse06_band_gap_eV": 1.34, "interface_energy_J_per_m2": -2.76, "interface_energy_with_no_reservoir_J_per_m2": -2.47, "values_are": "means over the cells", "cells_without_a_result": 0, "barrier_standard_error_eV": 0.3, "barrier_standard_error_is": "from the difference between a cell's two interfaces", "chemical_potentials_against_the_elements_eV": {"In": -0.38, "P": -0.38, "Lu": 0.0}, "cells": [{"contact_face": "(0001)", "contact_strains_percent": [0.7, -3.1], "area_angstrom2": 52.3, "formula": "In24Lu33P29", "electron_barrier_eV": 0.19, "hole_barrier_eV": 1.15, "interface_energy_J_per_m2": -2.76, "rough_electron_barriers_at_the_semiconductors_upper_and_lower_faces_from_the_field_in_its_middle_eV": [-0.12, 0.49], "k_mesh": [6, 4, 1], "largest_force_eV_per_angstrom": 0.053, "relaxation_settled": true, "thickest_mixed_layer_angstrom": 3.8, "contact_atoms": 33, "contact_atoms_over_3.6_angstrom_from_the_semiconductors": 14, "structure_from_the_learned_potential": {"lattice_angstrom": [[4.174, 4.174, 0.0], [-8.349, 4.174, 0.0], [-2.066, 1.574, 41.318]], "species": ["Lu", "Lu", "Lu", "Lu", "P", "Lu", "P", "P", "P", "Lu", "Lu", "P", "Lu", "Lu", "In", "In", "In", "P", "P", "In", "In", "In", "P", "P", "P", "In", "In", "In", "P", "P", "P", "In", "In", "In", "P", "P", "P", "In", "In", "In", "P", "P", "P", "In", "In", "In", "P", "P", "P", "In", "In", "In", "P", "P", "In", "P", "In", "Lu", "Lu", "Lu", "Lu", "In", "P", "P", "P", "P", "Lu", "Lu", "Lu", "Lu", "Lu", "Lu", "Lu", "Lu", "Lu", "Lu", "Lu", "Lu", "Lu", "Lu", "Lu", "Lu", "Lu", "Lu", "Lu", "Lu"], "cartesian_positions_angstrom": [[-5.135, 4.507, -15.738], [2.899, 3.51, -15.545], [-0.421, 3.452, -15.258], [-3.231, 2.138, -14.864], [0.74, 0.995, -14.829], [-2.713, 6.152, -14.129], [1.423, 4.138, -13.356], [-4.841, 3.428, -13.158], [-1.815, 3.745, -12.998], [-5.928, 5.859, -12.748], [-0.702, 1.174, -12.422], [-3.764, 7.03, -11.71], [-0.212, 5.254, -11.526], [-3.534, 4.457, -10.931], [1.135, 1.993, -9.957], [-1.898, 2.073, -9.798], [-6.183, 3.362, -9.597], [-1.792, 4.626, -8.946], [1.976, 3.992, -8.628], [-4.13, 4.233, -7.575], [4.309, 4.088, -7.529], [0.009, 4.208, -7.11], [-4.165, 6.233, -5.935], [-0.023, 1.977, -5.906], [-4.16, 2.233, -5.891], [-2.087, 2.087, -4.428], [-2.087, 6.262, -4.428], [-6.262, 6.262, -4.428], [-2.087, 4.174, -2.952], [-6.262, 4.174, -2.952], [2.087, 4.174, -2.952], [4.174, 4.174, -1.476], [0.0, 4.174, -1.476], [-4.174, 4.174, -1.476], [0.0, 2.087, 0.0], [-4.174, 2.087, 0.0], [-4.174, 6.262, 0.0], [-2.087, 6.262, 1.476], [2.087, 2.087, 1.476], [-2.087, 2.087, 1.476], [-6.262, 4.174, 2.952], [2.087, 4.174, 2.952], [-2.087, 4.174, 2.952], [0.0, 4.174, 4.428], [-4.174, 4.174, 4.428], [0.0, 0.0, 4.428], [-4.198, 2.104, 5.888], [-4.202, 6.239, 5.866], [-0.008, 2.094, 6.029], [2.116, 2.04, 7.496], [-2.186, 2.404, 7.389], [-2.108, 6.399, 7.32], [-2.396, 4.506, 8.929], [-6.225, 4.081, 9.139], [-4.837, 7.762, 9.324], [1.59, 5.303, 9.572], [-0.282, 3.592, 10.171], [-3.69, 3.219, 10.882], [-2.849, 6.559, 11.196], [-6.296, 5.795, 11.386], [-1.319, 0.942, 11.911], [-0.729, 4.973, 12.793], [-4.165, 5.022, 12.844], [-7.533, 4.199, 13.144], [1.388, 3.437, 13.257], [-2.406, 2.683, 13.442], [-5.435, 3.403, 14.58], [-4.853, 6.825, 14.743], [0.008, 1.957, 14.93], [1.056, 5.149, 15.399], [-2.433, 4.511, 15.34], [-7.64, 4.095, 17.657], [-4.356, 4.978, 17.804], [-1.662, 2.557, 17.945], [1.608, 3.244, 17.931], [-0.946, 5.925, 17.868], [-4.788, 6.877, 20.504], [-5.744, 3.615, 20.527], [0.948, 5.306, 20.472], [0.121, 1.804, 20.702], [-2.368, 4.405, 20.635], [-7.603, 3.874, 23.485], [-4.461, 5.017, 23.31], [-1.562, 2.718, 23.597], [1.729, 3.575, 22.957], [-0.831, 5.986, 23.189]]}, "structure_relaxed_in_r2scan": {"lattice_angstrom": [[4.174, 4.174, 0.0], [-8.349, 4.174, 0.0], [-2.065, 1.499, 41.447]], "species": ["Lu", "Lu", "Lu", "Lu", "P", "Lu", "P", "P", "P", "Lu", "Lu", "P", "Lu", "Lu", "In", "In", "In", "P", "P", "In", "In", "In", "P", "P", "P", "In", "In", "In", "P", "P", "P", "In", "In", "In", "P", "P", "P", "In", "In", "In", "P", "P", "P", "In", "In", "In", "P", "P", "P", "In", "In", "In", "P", "P", "In", "P", "In", "Lu", "Lu", "Lu", "Lu", "In", "P", "P", "P", "P", "Lu", "Lu", "Lu", "Lu", "Lu", "Lu", "Lu", "Lu", "Lu", "Lu", "Lu", "Lu", "Lu", "Lu", "Lu", "Lu", "Lu", "Lu", "Lu", "Lu"], "cartesian_positions_angstrom": [[-5.288, 4.494, -15.703], [2.938, 3.567, -15.53], [-0.377, 3.434, -15.244], [-3.233, 2.18, -14.874], [0.711, 1.043, -14.74], [-2.772, 6.081, -14.115], [1.434, 4.202, -13.386], [-4.879, 3.401, -13.182], [-1.791, 3.715, -12.999], [-5.925, 5.906, -12.742], [-0.697, 1.14, -12.367], [-3.735, 7.012, -11.706], [-0.231, 5.238, -11.501], [-3.556, 4.447, -10.947], [1.101, 2.064, -9.991], [-1.917, 2.124, -9.814], [-6.196, 3.474, -9.65], [-1.815, 4.607, -8.945], [1.997, 4.016, -8.643], [-4.162, 4.218, -7.567], [4.338, 4.107, -7.531], [0.01, 4.222, -7.132], [-4.162, 6.243, -5.934], [-0.02, 1.995, -5.901], [-4.162, 2.224, -5.869], [-2.087, 2.087, -4.428], [-2.087, 6.262, -4.428], [-6.262, 6.262, -4.428], [-2.087, 4.174, -2.952], [-6.262, 4.174, -2.952], [2.087, 4.174, -2.952], [4.174, 4.174, -1.476], [0.0, 4.174, -1.476], [-4.174, 4.174, -1.476], [0.0, 2.087, 0.0], [-4.174, 2.087, 0.0], [-4.174, 6.262, 0.0], [-2.087, 6.262, 1.476], [2.087, 2.087, 1.476], [-2.087, 2.087, 1.476], [-6.262, 4.174, 2.952], [2.087, 4.174, 2.952], [-2.087, 4.174, 2.952], [0.0, 4.174, 4.428], [-4.174, 4.174, 4.428], [0.0, 0.0, 4.428], [-4.223, 2.106, 5.884], [-4.199, 6.245, 5.873], [-0.027, 2.088, 6.003], [2.098, 2.089, 7.48], [-2.208, 2.363, 7.382], [-2.115, 6.413, 7.355], [-2.359, 4.468, 8.91], [-6.206, 4.107, 9.178], [-4.876, 7.761, 9.341], [1.558, 5.312, 9.584], [-0.246, 3.468, 10.066], [-3.754, 3.249, 10.823], [-2.878, 6.574, 11.159], [-6.309, 5.799, 11.403], [-1.332, 0.977, 11.89], [-0.724, 4.983, 12.73], [-4.145, 5.036, 12.829], [-7.543, 4.204, 13.132], [1.37, 3.465, 13.248], [-2.404, 2.762, 13.392], [-5.407, 3.432, 14.533], [-4.853, 6.817, 14.717], [0.011, 1.945, 14.923], [1.067, 5.202, 15.337], [-2.398, 4.54, 15.335], [-7.632, 4.069, 17.726], [-4.347, 4.971, 17.83], [-1.676, 2.529, 17.916], [1.584, 3.246, 17.925], [-0.92, 5.902, 17.895], [-4.778, 6.915, 20.546], [-5.687, 3.636, 20.557], [1.027, 5.305, 20.479], [0.158, 1.888, 20.723], [-2.32, 4.414, 20.619], [-7.538, 3.923, 23.415], [-4.371, 5.007, 23.367], [-1.564, 2.716, 23.698], [1.74, 3.516, 23.077], [-0.798, 5.947, 23.227]]}}], "notes_on_the_results": {"notes": ["in cell 1 the two interfaces together are rich in the semiconductor's anions, as the search could choose among a face's endings and add atoms; a real contact with fewer to draw on could have another barrier", "at electron barriers under 0.09 eV the Fermi level is inside r²SCAN's own conduction band, whose electrons may hold the barrier up", "in its cell the two crystals have mixed, so the interface isn't abrupt: the barrier there is that of the mixed layer found, and not of the contact's own crystal and face, and the interface energy includes the heat of that reaction, as far as this thin cell and short search let it go", "the search could add or remove atoms at the chemical potentials given, as if from a reservoir, and the interface energy includes what that gained; had the two crystals been their only source, with pure elements left over, the same cells would give −2.47 J/m², or less if those elements reacted in turn"]}, "run_times": ["structure search with the learned potential PET-MAD (86 atoms): 633 s on 16 vCPUs (AMD EPYC).", "r²SCAN relaxation in our DFT code (86 atoms): 377 s on 16 vCPUs (AMD EPYC).", "r²SCAN single point in our DFT code (86 atoms): 730 s on 16 vCPUs (AMD EPYC)."]}